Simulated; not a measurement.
{"formula": "LiCl·H2O", "space_group": "Cmcm", "property": "point defect", "of": {"defect": "interstitial H"}, "method": {"name": "HSE06 supercell at one k-point, with the atoms held where r²SCAN left them after a search in PBEsol, and corrected for its size", "program": "VASP 6.6.1, with our DFT code for the band gap and the permittivities, and pydefect 0.10.1 for the correction", "known_error": "Hydrogen's levels were 0.09 eV from measured ones on average in eight semiconductors, though in wide gaps it came out deep where a shallow state is also seen."}, "notes": ["Charges from +1 to −1 were calculated, in a supercell of 80 atoms whose images lie 10.7 Å apart. There, at one mean-value k-point, away from Γ, VASP relaxed eleven defect structures with PBEsol, and then, with r²SCAN, the best at each charge that the defect held. A relaxation stops, often at its first step in the second functional, once it is predicted to gain under 4 meV more in the first or 8 meV in the second, and that gain is counted. One that runs out of steps may have up to 50 meV left. The size correction (after Kumagai and Oba) uses a static permittivity of 8.6 to 9.5 by axis.", "Only its likeliest places were calculated, so a lower one may have been missed. Only the nearest neighbours are listed, so longer bonds may be left out.", "The remaining notes are on the crystal's structure and ground state.", "The gap in r²SCAN is typically 20 to 30% too narrow, by our tests."], "caution": "Some of these results are doubtful; see the notes after them.", "structure": {"cell": {"a": 7.592, "b": 7.681, "c": 7.591}, "sites": [["Li", "4a", 0, 0, 0], ["Li", "4c", 0, 0.3197, 0.25], ["O", "8f", 0, 0.2652, 0.507], ["H", "16h", 0.1004, 0.3147, 0.5705], ["Cl", "8g", 0.2389, 0.0248, 0.25]], "relaxed_in": "r²SCAN", "starting_structure": "a measured one from the Crystallography Open Database"}, "values": {"host_band_gap_eV": 6.94, "stable_charges": [1, -1], "transition_levels": [{"charges": "+1/-1", "above_valence_band_eV": 3.79, "below_conduction_band_eV": 3.15}]}, "ground_state": {"method": "r²SCAN", "program": "our DFT code", "energy_above_hull_meV_per_atom": 0, "magnetic_order": "none"}, "notes_on_the_results": {"notes": ["VASP then ran HSE06 on three of the defect's structures and on the perfect cell, with the atoms held. Those are the states that were stable in r²SCAN or might become so, and the hybrid hasn't tested any other charge. The valence-band top is the perfect cell's highest level, moved by r²SCAN's step from its k-point to the true top, and the gap of 6.9 eV is HSE06's by our DFT code.", "As the Fermi level rises through the gap, the defect's charge goes from +1 to −1. (+1/−1) lies 3.79 eV above the valence-band top and 3.15 eV below the conduction-band bottom. It takes more than one electron at once (negative U), and there the charge 0 lies 1.18 eV higher.", "Counting from the valence-band top, the study from r²SCAN's energies, in the same gap, has (+1/−1) at 3.71 eV.", "At a charge of +1, it has 1 O at 1.03 Å. At a charge of −1, it has 1 H at 0.75 Å, and one O atom has moved 1.1 Å away from it.", "HSE06 often makes so wide a gap too narrow, by a few tenths of an eV or, in the widest, by over 2 eV, so levels may lie further from one edge or both than is given, and one just inside the true gap may be missed."]}, "run_times": {"this_property": ["Our DFT code, r²SCAN single point (20 atoms, 36 k-points): 7 s on 4 vCPUs (AMD EPYC).", "Our DFT code, HSE06 single point with band energies (20 atoms, 32 k-points, bands at 1 k-point): 22 s on 16 vCPUs (AMD EPYC).", "Our DFT code, r²SCAN single point with band energies (20 atoms, 108 k-points, bands at 4 k-points): 10 s on 4 vCPUs (AMD EPYC).", "Our DFT code, r²SCAN DFPT Γ-point phonons, permittivity and Born charges with their ground state (20 atoms, 36 k-points, further k-points of its own for the field's response): 22 s on 16 vCPUs (AMD EPYC).", "pydefect, finite-size charge corrections, 14 runs: 2 to 3 s each on 4 vCPUs, summing to 31 s.", "Its runs, timed or not, include those on the perfect crystal, and the semilocal search for the defect's structures."]}}